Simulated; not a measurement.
{"formula": "CaAuIn4", "space_group": "Pmma", "property": "relaxed structure and formation energy", "method": {"name": "r²SCAN", "program": "dft", "known_error": "On alloys and other crystals with few anions or none in our tests, it missed measured formation enthalpies by 0.05 eV per atom and volumes by 1.5% on average. Its competing phases and elements may have used any of our builds. Put on one zero, their energies agreed within 0.13 meV per atom in nine of ten, but about one magnetic run in fifty ended in another state."}, "notes": ["A learned potential took the relaxation's first steps, and DFT finished it. No distortion of lower symmetry was looked for, except any that an order of spins or orbitals brings, so the crystal may be unstable against one.", "The values with spin–orbit coupling rest on a further run, with no atom moved. All the others leave it out.", "The hull is built from a list of measured and predicted phases of these elements, in the same method. Most of those were relaxed by a learned potential and then loosely by DFT, which in a few left the potential's cell as it was.", "In our tests the cohesive energies of 22 transition metals missed by 0.4 eV per atom on average, and a compound carries its elements' errors in proportion.", "The states at the Fermi level are averaged over about 0.1 eV.", "A label such as In1 counts that element's sites, in the structure's order.", "The formation energy is relative to fcc Ca, fcc Au and tetragonal In."], "caution": "Some of these results are doubtful; see the notes after them.", "structure": {"cell": {"a": 7.867, "b": 4.622, "c": 8.299}, "sites": [["Ca", "2e", 0.25, 0, 0.3748], ["Au", "2e", 0.25, 0, 0.7342], ["In", "2a", 0, 0, 0], ["In", "2f", 0.25, 0.5, 0.0805], ["In", "4j", 0.0547, 0.5, 0.6754]], "relaxed_in": "r²SCAN", "before_relaxation": {"source": "a calculated one from the Alexandria database", "space_group": "Pmma", "cell": {"a": 7.94, "b": 4.71, "c": 8.308}, "sites": [["Ca", "2e", 0.25, 0, 0.3675], ["Au", "2e", 0.25, 0, 0.7283], ["In", "2a", 0, 0, 0], ["In", "2f", 0.25, 0.5, 0.0676], ["In", "4j", 0.0532, 0.5, 0.6771]]}}, "values": {"formation_energy_eV_per_atom": -0.359, "energy_above_hull_meV_per_atom": 94, "cohesive_energy_eV_per_atom": 2.88, "band_gap_eV": 0.0, "states_at_fermi_level_per_eV_per_atom": 0.39, "unenhanced_sommerfeld_coefficient_mJ_per_K2_per_mol_of_atoms": 0.91, "density_g_per_cm3": 7.66, "volume_Å3_per_atom": 25.15, "magnetic_order": "none", "formation_energy_with_spin_orbit_eV_per_atom": -0.366, "band_gap_with_spin_orbit_eV": 0.0, "states_at_fermi_level_with_spin_orbit_per_eV_per_atom": 0.39, "dimensions_of_bonding": 3, "is_polar": false, "nearest_neighbours_Å": {"Au–In": 2.82, "Ca–Au": 2.98, "In–In": 3.04}, "neighbours": {"Ca": "1 Au at 2.98 Å and 12 In (6 at 3.36, 2 at 3.68 and 4 at 3.73 Å)", "Au": "6 In (4 at 2.82 and 2 at 2.96 Å) and 1 Ca at 2.98 Å", "In1": "2 Au at 2.96 Å, 8 In (4 at 3.11 and 4 at 3.58 Å) and 2 Ca at 3.68 Å", "In2": "8 In (4 at 3.11, 2 at 3.14 and 2 at 3.70 Å), 2 Ca at 3.36 Å and 2 Au at 3.69 Å", "In3": "2 Au at 2.82 Å, 6 In (3 at 3.04 to 3.14 and 3 at 3.58 to 3.70 Å) and 4 Ca (2 at 3.36 and 2 at 3.73 Å)"}, "lowest_mixture_of_other_formulas": [{"formula": "AuIn2", "space_group": "Fm-3m", "share_of_atoms": 0.5, "formation_energy_eV_per_atom": -0.312, "structure_is_from": "the Materials Project"}, {"formula": "CaIn2", "space_group": "P6_3/mmc", "share_of_atoms": 0.5, "formation_energy_eV_per_atom": -0.594, "structure_is_from": "the Materials Project"}], "energy_above_that_mixture_meV_per_atom": 94}, "notes_on_the_results": {"notes": ["Another structure of this formula, one from Alexandria in space group P2_1/m, lies 74 meV per atom below the crystal. That structure has a formation energy of −0.433 eV per atom and 24.6 Å³ per atom, and is listed with 12 atoms in its primitive cell. On its own mesh of k-points, that structure's gap is zero in r²SCAN.", "No moments survive from a start with parallel spins."]}, "run_times": {"relaxation_and_ground_state": ["The learned potential PET-MAD, first guess at the structure, which DFT may not use (12 atoms): 12 s on 4 vCPUs (Intel Xeon).", "r²SCAN single point, 3 runs (12 atoms): from 18 s (108 k-points, light settings) to 31 s (108 k-points, spin-polarised, light settings) on 4 vCPUs (Intel Xeon), summing to 76 s.", "r²SCAN single point (12 atoms, 300 k-points): 16 s on 16 vCPUs (Intel Xeon).", "r²SCAN relaxation, 2 runs (12 atoms): 18 s (128 k-points, 6 steps) and 36 s (300 k-points, 8 steps) on 16 vCPUs (Intel Xeon).", "r²SCAN single point with band energies (12 atoms, 160 k-points, bands at 152 k-points): 25 s on 16 vCPUs (Intel Xeon).", "r²SCAN single point with density of states (12 atoms, 72 k-points, 576-point k-mesh for the density of states): 18 s on 16 vCPUs (Intel Xeon).", "r²SCAN+SOC single point with density of states (12 atoms, 72 k-points, 576-point k-mesh for the density of states): 56 s on 16 vCPUs (Intel Xeon).", "Together these used 51 vCPU-minutes."]}}